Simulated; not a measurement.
{"what": "The passage of one Ni atom through monolayer 1H-MoS₂ with a vacancy of one Mo and three of its S neighbours (cut from the upper face).", "series": ["Metals through monolayer 1H-MoS₂ with a vacancy of one Mo and three of its S neighbours (cut from the upper face) (the metal changes)", "Ni through openings in monolayer 1H-MoS₂ (the opening changes)"], "method": "Plane-wave PAW DFT in our DFT code, with a smooth cutoff about 480 eV, Gaussian smearing of 0.01 eV, a dipole correction and a search for lower electronic states at each minimum and top. Structures, and every value that names no other method, are from r²SCAN+rVV10 on Γ alone, at its own lattice constant. The values of HSE06+rVV10, rev-vdW-DF2, RPBE are single points at those structures, and not their own minima or saddles. HSE06's rVV10 has our DFT code's own fitted damping. RPBE has no dispersion. Each value under energies includes the change that r²SCAN+rVV10 gave on a Γ-centred 3×3 k-mesh. The periodic cell is neutral, with one guest, and the sheet free-standing, with no substrate, metal film or field. Energies are static, with no zero-point or thermal terms, and with collinear spin and no spin–orbit coupling.", "search": "The learned potential PET-MAD-S 1.6 proposed the structures: it dropped the atom on up to ten spots of each face (or of one, where they're alike) and put it at 16 random places in the sheet, all within 2.4 Å of the defect's middle. The minima and tops given here were then relaxed in r²SCAN+rVV10, with every atom free and the cell fixed, the tops by a climbing elastic band. The atom was also dropped into the widest channel in r²SCAN+rVV10 itself. The path is the lowest over all those hops, which may be joined through copies by symmetry. Hops that looked far lower than the highest weren't climbed. No path was tried on which the atom stays behind in place of one of the sheet's, so a lower route may exist. The landings and the path were chosen on the coarser k-mesh. In choosing the deepest minimum, one more within 0.15 eV of the lowest was also compared on the finer one.", "lab_check": "The barriers are unchecked, as we found no measured one for a metal's passage through a known opening. Against related measurements, mostly on supported sheets or bulk crystals, r²SCAN+rVV10 missed two of our marks. Taking a top under the free atom's energy plus 0.3 eV as passable, it gave 4 of 5 reported outcomes (3 of them inferred with DFT's help), but not the only one that was blocked, Au at bilayer silica. For K on graphene it gave a binding 46% (0.46 eV) stronger, and a height just over 7% lower, than those on graphite, against marks of 25% and 7%. It met our marks on 6 bond lengths in graphene's holes (1.2% off on average; 4 are EXAFS fits of N-doped carbon powders) and on adatoms' sites and magnetism (5 of 6 right, but not Co's site).", "known_errors": "The search can miss a lower path or minimum. A second one, with other random starts and twice the effort, moved 5 of 58 random cases' barriers by over 0.1 eV: one down by 0.4 eV (53%), and four up by 8 to 14%. Another learned potential led DFT to a barrier over 0.1 eV lower in 2 of 27 (by 4 to 5%), and to such a deeper minimum in 1 of 28 (by 7% of its binding). Cells about twice as large moved 10 barriers by 0.05 eV on average (1.5% of their mean, but 45% of the smallest), and their binding energies by up to 7%, though the cases that depend most on the k-mesh weren't among them. In 4 cases VASP, on the same structures, differed by up to 0.02 eV in the barrier (at most 8%) and up to 0.13 eV in the binding energy (29% of that one).", "definitions": "A minimum counts if the guest has pulled none of the sheet's atoms from its place and lies within 3.2 Å of the defect's axis, or else only where no other was found. A landing is the lowest such one that an atom dropped from that side relaxed into, which can lie within the sheet, or at which the proposed paths stopped at over 2.1 Å from the middle on that side, if the way from there has the same top. A barrier is the path's top over that landing, so it leaves out the energy to get away again afterwards. The binding energy is the free atom's and the empty sheet's, less that of the deepest minimum that counts, which needn't lie on the path. A height is over the sheet's middle plane, as that lies about the atom. The solid metal is fcc Ni.", "empty_sheet": {"cell": "Mo26S51", "unstrained_lattice_constant_A": 3.172, "faces_are_alike": false, "widest_straight_channel_radius_to_the_nuclei_A": 1.73, "cell_moment_muB": {"r²SCAN+rVV10": 0.0, "HSE06+rVV10": 0.0, "rev-vdW-DF2": 0.0, "RPBE": 0.0}, "highest_filled_and_lowest_empty_level_from_the_upper_vacuum_eV": {"r²SCAN+rVV10": [-5.88, -4.88], "HSE06+rVV10": [-6.18, -4.74]}, "about": "This is the lowest form that was found from starts near the plain cut. One whose atoms have hopped to other sites could be lower.", "largest_move_as_the_opening_relaxed_A": 2.43, "rebuilt": "Its lowest form that was found, which is used here, has moved one S from a height of -1.6 to 0.8 Å."}, "free_atom_moment_muB": {"r²SCAN+rVV10": 2.0, "HSE06+rVV10": 2.0, "rev-vdW-DF2": 2.0, "RPBE": 2.0}, "outcome": "From above the atom relaxes as far as it does from below, so no barrier was found on the way in. What holds it back is the depth of its minimum. In r²SCAN+rVV10 the opening holds the atom 2.1 eV more tightly than the perfect sheet does, so getting away costs more than passing.", "energies": {"barrier_from_above_eV": {"r²SCAN+rVV10": 0.0}, "barrier_from_below_eV": {"r²SCAN+rVV10": 0.0}, "binding_energy_eV": {"r²SCAN+rVV10": 5.43, "HSE06+rVV10": 4.54, "rev-vdW-DF2": 5.41, "RPBE": 4.71}, "deepest_minimum_over_the_solid_metal_eV": {"r²SCAN+rVV10": -0.58}, "deepest_minimum_over_an_adatom_on_the_perfect_sheet_eV": {"r²SCAN+rVV10": -2.15, "HSE06+rVV10": -2.24, "rev-vdW-DF2": -1.99, "RPBE": -2.06}}, "agreement": {"binding_energy": "The 4 functionals span 0.89 eV (16% of r²SCAN+rVV10's value), and agree on the sign."}, "landing_from_above": {"height_A": -0.39, "nearest_neighbours_A": {"S": [2.13, 2.14, 2.18], "Mo": [2.74, 2.8]}, "guest_hirshfeld_moment_muB": 0.25, "guest_bader_charge_e": 0.29, "largest_move_of_a_sheet_atom_A": 0.55, "cell_moment_muB": {"r²SCAN+rVV10": 2.0, "HSE06+rVV10": 2.0, "rev-vdW-DF2": 2.0, "RPBE": 2.0}, "highest_filled_and_lowest_empty_level_from_the_upper_vacuum_eV": {"r²SCAN+rVV10": [-5.76, -5.36], "HSE06+rVV10": [-6.09, -5.23]}}, "structures": {"about": "Cartesian positions in Å, from r²SCAN+rVV10, of the guest and of 24 of the sheet's atoms about its way.", "cell": [[14.276, 8.242, 0.0], [-14.276, 8.242, 0.0], [0.0, 0.0, 17.0]], "empty": ["Mo 3.17 0.05 -0.02", "S 4.70 -0.86 1.54", "S 4.72 -0.91 -1.57", "S -3.02 1.74 1.44", "S -3.20 1.85 -1.69", "S 1.18 -0.68 0.83", "Mo -1.60 2.76 -0.19", "S 0.07 1.60 -1.20", "S -1.56 4.50 1.46", "S -1.61 4.60 -1.66", "Mo 1.65 2.79 -0.08", "S 3.13 1.86 1.53", "S 3.20 1.80 -1.61", "S 1.57 4.56 1.51", "S 1.64 4.57 -1.62", "Mo -1.59 -2.82 -0.08", "S -0.04 -3.64 1.53", "S 0.04 -3.67 -1.61", "Mo 1.54 -2.77 -0.02", "S 3.09 -3.64 1.54", "S 3.15 -3.63 -1.57", "S -4.68 -0.89 1.46", "Mo -3.19 0.00 -0.19", "S -1.35 -0.86 -1.20"], "landing_from_above": ["Ni 0.42 0.23 -0.30", "Mo 3.13 0.00 0.01", "S 4.70 -0.87 1.56", "S 4.68 -0.92 -1.56", "S -3.02 1.77 1.44", "S -3.20 1.84 -1.69", "S 1.33 -0.78 1.35", "Mo -1.58 2.73 -0.20", "S 0.07 1.82 -1.67", "S -1.54 4.48 1.44", "S -1.61 4.58 -1.68", "Mo 1.58 2.78 -0.15", "S 3.09 1.86 1.50", "S 3.18 1.78 -1.61", "S 1.55 4.53 1.46", "S 1.63 4.59 -1.67", "Mo -1.57 -2.81 -0.04", "S -0.05 -3.65 1.56", "S 0.05 -3.65 -1.59", "Mo 1.53 -2.73 0.03", "S 3.09 -3.65 1.56", "S 3.12 -3.60 -1.55", "S -4.65 -0.89 1.47", "Mo -3.14 0.02 -0.16", "S -1.25 -0.84 -1.21"]}, "run_times": ["relaxation with r²SCAN+rVV10 in our DFT code (3 atoms): 6 s on 8 vCPUs (AMD EPYC).", "starting structures, relaxed by the learned potential PET-MAD-S 1.6 (77 atoms): 66 s on 4 vCPUs (AMD EPYC).", "r²SCAN+rVV10 relaxations in our DFT code, with searches for lower electronic states, 33 runs (77 to 78 atoms): 94 to 1,830 s each on 16 vCPUs (AMD EPYC, Intel Xeon).", "a search for resting places and paths, by the learned potential PET-MAD-S 1.6 (78 atoms): 260 s on 8 vCPUs (AMD EPYC).", "single points in our DFT code, with searches for lower electronic states, by r²SCAN+rVV10, rev-vdW-DF2, RPBE, 5 runs (1 to 78 atoms): 107 to 1,422 s each on 16 vCPUs (AMD EPYC, Intel Xeon, Intel Xeon 6975P-C).", "HSE06+rVV10 single point in our DFT code, started from r²SCAN+rVV10's, with searches for lower electronic states, 4 runs (1 to 78 atoms): 30 to 124 s each on one H200.", "r²SCAN+rVV10 relaxation of the solid metal in our DFT code (1 atoms): 8 s on 8 vCPUs (AMD EPYC)."]}